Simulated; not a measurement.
{"formula": "Bi3IrO7", "space_group": "Cmcm", "property": "Bader charges", "method": {"name": "r²SCAN, with Bader's analysis of the density", "program": "our DFT code", "known_error": "In our tests on over 100 crystals, our DFT code's and VASP's mean charges of an element differed by 0.01 e in the median, and by about 0.3 e at most, in perchlorates, where our DFT code's match a calculation with all the electrons."}, "notes": ["Sites are numbered by element in the order of the structure's list, and are given only where an element's atoms differ by 0.05 e or more.", "A Bader charge is not an oxidation state: in a salt it's usually smaller, and in an alloy it also counts how the atoms share the space.", "Our own script averages the atoms' charges, and gives any maximum of the density on a bond between two like atoms of a non-metal or metalloid to those atoms.", "Electrons between the atoms, as in an electride, count as an atom's unless the density has a maximum there.", "The values leave out spin–orbit coupling.", "The remaining notes are on the crystal's structure and ground state.", "Without a U, r²SCAN can turn an insulating oxide or halide with moments into a metal.", "r²SCAN can give a metal moments that are too large, or that the real one lacks, and can choose the wrong order."], "caution": "The crystal's structure or ground state is in some doubt; see the notes after the results.", "values": {"mean_charges_e": {"Bi": 2.01, "Ir": 1.94, "O": -1.14}, "charges_of_unlike_sites_e": {"Bi1": 1.95, "Bi2": 2.04, "O1": -1.26, "O2": -1.0, "O3": -1.27, "O4": -1.11}, "mean_basin_volumes_Å3": {"Bi": 17.1, "Ir": 12.2, "O": 12.9}}, "structure": {"cell": {"a": 7.701, "b": 10.678, "c": 7.499}, "sites": [["Bi", "4a", 0, 0, 0], ["Bi", "8g", 0.2352, 0.2635, 0.25], ["Ir", "4b", 0, 0.5, 0], ["O", "4c", 0, 0.1371, 0.25], ["O", "4c", 0, 0.4407, 0.25], ["O", "4c", 0, 0.8629, 0.25], ["O", "16h", 0.1918, 0.3781, 0.5308]], "relaxed_in": "r²SCAN", "starting_structure": "a calculated one from the Alexandria database"}, "ground_state": {"method": "r²SCAN", "program": "our DFT code", "energy_above_hull_meV_per_atom": 32, "magnetic_order": "ferromagnetic", "kind_of_order_is_decided_in_this_method": false}, "notes_on_the_results": {"notes": ["The remaining notes are on the crystal's structure and ground state.", "The crystal lies 32 meV per atom above another structure of this formula, one built by analogy with a form of Bi₃SbO₇, in space group P-1.", "The magnetic order is undecided, since the lowest states are too close to rank with confidence.", "Spin–orbit coupling takes the ground state's largest spin moment from 0.29 to 0.20 μB."]}, "run_times": {"this_property": ["Our DFT code, r²SCAN single point with Bader charges (22 atoms, 300 k-points, spin-polarised): 34 s on 16 vCPUs (AMD EPYC)."]}}